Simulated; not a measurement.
{"material": "amorphous P₂O₅ on monolayer MoSe₂", "family": "amorphous insulators on monolayer channels", "design": {"channel": "MoSe2", "host": "P", "guest": null, "share": 0.5, "nitrogen": 0}, "what": "one periodic stack of amorphous P₂O₅ and monolayer MoSe₂, with two interfaces", "formula": "Mo12H8O99P38Se24", "method": "A stack is periodic, with one perfect trigonal prismatic sheet of 12 formula units between the two faces of a film of the insulator. The film was melted and quenched alone by the learned potential PET-MAD, with every mass set to 25 u, and four hydrogens on each face, which extra anions balance (two H₂O in an oxide). Restraints kept it within 21 Å, the anions apart, and each hydrogen on an anion near its face. That potential, with D3's dispersion, laid the sheet on the film and set the stack's height. Then r²SCAN+rVV10 relaxed its atoms for up to about eight steps at Γ, and r²SCAN at one other k-point lined up the sheet and the film's middle by the potentials at their atoms. The insulator's edges are medians over 6 cells of the glass alone, which PET-MAD quenched and r²SCAN relaxed. They are from PBE0 with 1/ε∞ of exact exchange, in one snapshot of PET-MAD's zero-point and 300 K vibrations. The sheet is cut from the 2H crystal, as r²SCAN+rVV10 relaxes that. Its edges are the free sheet's in HSE06, each moved as spin–orbit coupling moves r²SCAN's. The code is our DFT code, but for the crystal, the spin–orbit shifts and the glass's ε∞, which are VASP's.", "check_against_measurements": {"summary": "This method failed its check, against 20 barriers for holes by photoemission on MoS₂ and WS₂ of one or more layers. A change of insulator was 1.31 eV off (root mean square), where 0.5 was allowed and predicting no change gives 1.28. The values were 1.0 eV off, and the worst, one each of TiO₂ and ZnO, 2.5 eV. Three changes of channel on silica were 0.95 eV off, against 0.57. Six conduction edges by internal photoemission were from 0.4 eV too low to 1.4 eV too high. These figures are from before hydrogen was tethered to the anions in the melt. The channel's gap, which the barrier for electrons subtracts, is unchecked, as are the density, the permittivity and the bonds.", "properties": {}}, "caveats": ["The barriers rest on the dipoles of the film's faces, which the potential and the assumed amount of hydrogen set, and the standard errors leave that out. The potential feels no long-range field, and nothing keeps a film unpolarised. So a stack's barriers are for the film's middle, between faces whose own can differ by 2 eV. An insulator that is grown on a sheet may meet it quite differently, and its screening of the sheet's gap isn't included.", "A stack has a gap if r²SCAN gives it over 0.3 eV at its one k-point. The others are averaged in, and the mean is unsound if they are the majority.", "By our own rule, a cell is partly crystallised if its cations' strongest Bragg peak is over half a perfect crystal's. Glassy ones have 0.15 to 0.4 of it, and some lie between.", "The hybrid's gaps of these glasses can miss those of real films by about 2 eV either way. Silica's is 9.9 eV against a measured 8.9 (Afanas'ev and Stesmans, 2000).", "The quick quench leaves defects in some films, such as molecules of water, or silicon with under four anions."], "this_stack": {"electron_barrier_ev": 1.222, "hole_barrier_ev": 5.887, "r2scan_gap_at_one_k_point_ev": 2.004}, "mean_of_all_stacks": {"electron_barrier_ev": 2.018, "hole_barrier_ev": 5.092, "percent_with_a_gap": 81.25}, "partly_crystallised": false, "strongest_bragg_peak_of_the_cations": 0.217, "closest_pair_across_without_hydrogen": {"atoms": "Se–O", "angstrom": 3.02}, "hydrogens_on_no_anion": 0, "oxygens_with_two_or_more_hydrogens": 2, "quench_ps": 14.4, "structure_from_learned_potential": {"lattice_angstrom": [[11.46, 0.0, 0.0], [-5.73, 9.924, 0.0], [0.0, 0.0, 27.298]], "sites_fractional": [["Mo", 0.1506, 0.6472, 0.0684], ["Se", 0.8169, 0.3114, 0.0076], ["Se", 0.8155, 0.313, 0.1294], ["Mo", 0.3164, 0.9799, 0.0672], ["Se", 0.9837, 0.6458, 0.0073], ["Se", 0.98, 0.6454, 0.127], ["Mo", 0.1503, 0.1467, 0.0678], ["Se", 0.8163, 0.8139, 0.0065], ["Se", 0.8163, 0.8136, 0.1278], ["Mo", 0.3189, 0.4811, 0.0687], ["Se", 0.9838, 0.1481, 0.0075], ["Se", 0.9836, 0.1456, 0.1292], ["Mo", 0.484, 0.8142, 0.0679], ["Se", 0.1513, 0.4793, 0.0095], ["Se", 0.1506, 0.4808, 0.1296], ["Mo", 0.4836, 0.3138, 0.0674], ["Se", 0.1502, 0.9809, 0.0063], ["Se", 0.1491, 0.9787, 0.1276], ["Mo", 0.65, 0.6471, 0.0674], ["Se", 0.3169, 0.3144, 0.0071], ["Se", 0.3174, 0.3133, 0.1284], ["Mo", 0.8166, 0.9804, 0.0678], ["Se", 0.4831, 0.6468, 0.0072], ["Se", 0.4857, 0.6491, 0.1288], ["Mo", 0.6499, 0.1464, 0.0681], ["Se", 0.3166, 0.8128, 0.0069], ["Se", 0.3177, 0.815, 0.1285], ["Mo", 0.8149, 0.478, 0.0673], ["Se", 0.4839, 0.1471, 0.0068], ["Se", 0.4823, 0.1465, 0.128], ["Mo", 0.9825, 0.8135, 0.067], ["Se", 0.6499, 0.4799, 0.0065], ["Se", 0.6498, 0.4802, 0.1282], ["Mo", 0.9827, 0.3125, 0.0691], ["Se", 0.6501, 0.9806, 0.0072], ["Se", 0.6507, 0.9805, 0.1287], ["O", 0.8624, 0.1806, 0.5545], ["P", 0.0646, 0.752, 0.7608], ["P", 0.0071, 0.4414, 0.4566], ["O", 0.1064, 0.8765, 0.6059], ["O", 0.0052, 0.217, 0.3349], ["P", 0.5147, 0.2183, 0.4165], ["P", 0.2071, 0.5136, 0.538], ["O", 0.0158, 0.4579, 0.9162], ["P", 0.022, 0.5996, 0.2661], ["O", 0.3443, 0.7643, 0.7406], ["O", 0.4504, 0.4236, 0.7808], ["O", 0.7642, 0.3622, 0.7737], ["O", 0.2305, 0.2807, 0.3614], ["O", 0.7073, 0.576, 0.3486], ["O", 0.8988, 0.4842, 0.2495], ["O", 0.6237, 0.8856, 0.2535], ["P", 0.3356, 0.3198, 0.4026], ["O", 0.3041, 0.7513, 0.6466], ["O", 0.8063, 0.182, 0.6725], ["O", 0.0389, 0.7905, 0.5214], ["O", 0.0463, 0.0527, 0.8275], ["P", 0.6573, 0.58, 0.4959], ["O", 0.2335, 0.0644, 0.8817], ["P", 0.3388, 0.1316, 0.6784], ["O", 0.2242, 0.5377, 0.6989], ["O", 0.7729, 0.0243, 0.3255], ["P", 0.4266, 0.4646, 0.5609], ["O", 0.5706, 0.6282, 0.2508], ["O", 0.4141, 0.2131, 0.6285], ["O", 0.1246, 0.48, 0.5895], ["O", 0.1271, 0.5654, 0.2894], ["O", 0.3776, 0.2017, 0.4016], ["O", 0.1636, 0.7346, 0.7973], ["O", 0.2226, 0.5502, 0.7895], ["O", 0.015, 0.7139, 0.2999], ["O", 0.0383, 0.0648, 0.3982], ["O", 0.5157, 0.5526, 0.5168], ["P", 0.5441, 0.1238, 0.5143], ["P", 0.0516, 0.8139, 0.253], ["P", 0.0045, 0.5038, 0.6039], ["O", 0.9147, 0.8177, 0.87], ["O", 0.4212, 0.1022, 0.55], ["O", 0.4712, 0.5056, 0.6107], ["O", 0.099, 0.7196, 0.2251], ["O", 0.6019, 0.9415, 0.6884], ["O", 0.6263, 0.3604, 0.3998], ["O", 0.3578, 0.2492, 0.7127], ["P", 0.6179, 0.4957, 0.3874], ["O", 0.956, 0.4606, 0.8313], ["O", 0.3015, 0.6546, 0.5293], ["O", 0.7016, 0.8043, 0.717], ["O", 0.428, 0.8616, 0.3911], ["O", 0.247, 0.5126, 0.8968], ["O", 0.3782, 0.7627, 0.8349], ["O", 0.0036, 0.4442, 0.7449], ["O", 0.9721, 0.4918, 0.6555], ["O", 0.3184, 0.9778, 0.3454], ["P", 0.8379, 0.8525, 0.4614], ["O", 0.7874, 0.4419, 0.8983], ["P", 0.8673, 0.1892, 0.3045], ["O", 0.4635, 0.4346, 0.3738], ["O", 0.9777, 0.0121, 0.6096], ["P", 0.3678, 0.1873, 0.5746], ["O", 0.855, 0.3264, 0.4826], ["P", 0.9961, 0.7436, 0.576], ["O", 0.7442, 0.7366, 0.5002], ["O", 0.319, 0.6372, 0.3472], ["P", 0.0537, 0.8897, 0.4788], ["O", 0.0986, 0.4214, 0.5013], ["O", 0.5698, 0.8003, 0.3409], ["O", 0.0388, 0.8539, 0.7889], ["P", 0.8304, 0.2798, 0.5366], ["O", 0.9426, 0.8282, 0.2323], ["O", 0.4695, 0.6916, 0.6883], ["O", 0.2822, 0.1678, 0.7969], ["O", 0.6586, 0.8116, 0.6233], ["O", 0.1858, 0.9509, 0.2618], ["P", 0.1006, 0.0089, 0.6144], ["O", 0.2793, 0.4239, 0.5477], ["P", 0.6345, 0.2657, 0.7391], ["P", 0.7189, 0.083, 0.7076], ["O", 0.6386, 0.3235, 0.6917], ["P", 0.614, 0.8117, 0.6723], ["O", 0.7044, 0.4935, 0.5152], ["P", 0.9314, 0.5056, 0.8888], ["O", 0.2133, 0.1092, 0.573], ["O", 0.1924, 0.9773, 0.4644], ["P", 0.2008, 0.0987, 0.265], ["O", 0.6676, 0.2298, 0.5431], ["O", 0.5368, 0.1106, 0.3932], ["O", 0.9256, 0.6079, 0.7691], ["O", 0.133, 0.3175, 0.7481], ["O", 0.4645, 0.6697, 0.4208], ["O", 0.8938, 0.1833, 0.2523], ["O", 0.5319, 0.0002, 0.4964], ["O", 0.9353, 0.7975, 0.4404], ["O", 0.8304, 0.8738, 0.7938], ["O", 0.5167, 0.2389, 0.7749], ["O", 0.0151, 0.6616, 0.8851], ["O", 0.5463, 0.0007, 0.317], ["O", 0.1046, 0.7799, 0.7102], ["O", 0.5244, 0.2145, 0.4725], ["O", 0.8587, 0.6949, 0.5909], ["O", 0.3438, 0.7876, 0.2748], ["P", 0.8341, 0.9272, 0.7396], ["O", 0.3488, 0.1884, 0.2847], ["O", 0.2117, 0.2783, 0.8635], ["O", 0.1865, 0.0672, 0.663], ["O", 0.4222, 0.3203, 0.5475], ["P", 0.6335, 0.9275, 0.3044], ["O", 0.959, 0.9706, 0.7138], ["P", 0.2885, 0.7106, 0.7934], ["P", 0.3319, 0.6928, 0.6883], ["O", 0.9613, 0.9541, 0.4962], ["O", 0.7641, 0.892, 0.4293], ["O", 0.8842, 0.4144, 0.5683], ["O", 0.3138, 0.3486, 0.4521], ["P", 0.0799, 0.1497, 0.3553], ["P", 0.4416, 0.9795, 0.3575], ["P", 0.4475, 0.7357, 0.3788], ["P", 0.1482, 0.4496, 0.745], ["P", 0.204, 0.1504, 0.8508], ["P", 0.4019, 0.2836, 0.7695], ["O", 0.7888, 0.0369, 0.7483], ["O", 0.3855, 0.0429, 0.6958], ["O", 0.0596, 0.6515, 0.5817], ["O", 0.0253, 0.3789, 0.413], ["P", 0.2886, 0.648, 0.2901], ["P", 0.958, 0.8985, 0.8254], ["O", 0.8107, 0.2634, 0.3287], ["O", 0.1072, 0.0767, 0.3101], ["O", 0.1732, 0.1456, 0.2194], ["O", 0.6325, 0.5641, 0.4378], ["O", 0.3245, 0.5528, 0.263], ["O", 0.019, 0.5738, 0.4623], ["O", 0.6387, 0.13, 0.7432], ["P", 0.9119, 0.468, 0.7798], ["H", 0.6245, 0.6171, 0.2757], ["H", 0.6092, 0.7262, 0.2472], ["H", 0.4264, 0.5831, 0.2596], ["H", 0.4049, 0.2493, 0.2593], ["H", 0.2463, 0.4339, 0.8816], ["H", 0.117, 0.4869, 0.9053], ["H", 0.9662, 0.7136, 0.8821], ["H", 0.3073, 0.5932, 0.8788]]}, "structure_after_r2scan": {"lattice_angstrom": [[11.46, 0.0, 0.0], [-5.73, 9.924, 0.0], [0.0, 0.0, 27.298]], "sites_fractional": [["Mo", 0.0739, 0.5726, 0.0783], ["Se", 0.7413, 0.2392, 0.0169], ["Se", 0.7396, 0.2394, 0.1392], ["Mo", 0.2402, 0.906, 0.078], ["Se", 0.9073, 0.5725, 0.0171], ["Se", 0.9049, 0.5708, 0.1381], ["Mo", 0.0735, 0.0733, 0.0785], ["Se", 0.7408, 0.7401, 0.0169], ["Se", 0.7405, 0.7398, 0.139], ["Mo", 0.2417, 0.4068, 0.0789], ["Se", 0.9075, 0.0736, 0.0175], ["Se", 0.9057, 0.0721, 0.1394], ["Mo", 0.407, 0.7402, 0.0778], ["Se", 0.0753, 0.4052, 0.0188], ["Se", 0.0739, 0.4062, 0.1399], ["Mo", 0.4075, 0.2398, 0.0776], ["Se", 0.0737, 0.907, 0.0173], ["Se", 0.0731, 0.9057, 0.1388], ["Mo", 0.5744, 0.5735, 0.0778], ["Se", 0.2401, 0.2399, 0.0174], ["Se", 0.2425, 0.2402, 0.139], ["Mo", 0.7404, 0.9063, 0.0779], ["Se", 0.4066, 0.5729, 0.0172], ["Se", 0.4088, 0.5748, 0.1389], ["Mo", 0.574, 0.0734, 0.0778], ["Se", 0.2397, 0.7391, 0.0171], ["Se", 0.2407, 0.7397, 0.139], ["Mo", 0.7395, 0.405, 0.0775], ["Se", 0.4068, 0.0726, 0.0169], ["Se", 0.4072, 0.073, 0.1387], ["Mo", 0.9066, 0.7394, 0.0778], ["Se", 0.5734, 0.4063, 0.0167], ["Se", 0.5738, 0.4065, 0.1386], ["Mo", 0.9067, 0.2391, 0.0787], ["Se", 0.574, 0.9066, 0.017], ["Se", 0.5736, 0.9069, 0.1386], ["O", 0.8993, 0.2195, 0.5422], ["P", 0.1028, 0.7692, 0.7576], ["P", 0.0453, 0.5002, 0.4499], ["O", 0.1207, 0.8956, 0.6088], ["O", 0.0166, 0.2296, 0.3262], ["P", 0.529, 0.2427, 0.405], ["P", 0.2398, 0.5475, 0.5308], ["O", 0.9921, 0.4321, 0.9162], ["P", 0.0031, 0.5975, 0.288], ["O", 0.3753, 0.7892, 0.7331], ["O", 0.5014, 0.4472, 0.776], ["O", 0.804, 0.3837, 0.7689], ["O", 0.2399, 0.3126, 0.3605], ["O", 0.7243, 0.6115, 0.3436], ["O", 0.873, 0.4772, 0.2914], ["O", 0.64, 0.8829, 0.2531], ["P", 0.3538, 0.3502, 0.3974], ["O", 0.3405, 0.7751, 0.639], ["O", 0.8537, 0.2036, 0.6693], ["O", 0.0844, 0.8457, 0.5208], ["O", 0.0835, 0.0726, 0.82], ["P", 0.6769, 0.5987, 0.4893], ["O", 0.2692, 0.0821, 0.8738], ["P", 0.3788, 0.1589, 0.6725], ["O", 0.2565, 0.5627, 0.6924], ["O", 0.7841, 0.0251, 0.3269], ["P", 0.4477, 0.4859, 0.5557], ["O", 0.5564, 0.6143, 0.2525], ["O", 0.4504, 0.2371, 0.6216], ["O", 0.1472, 0.5066, 0.5797], ["O", 0.1244, 0.5707, 0.2936], ["O", 0.3921, 0.2294, 0.3917], ["O", 0.2018, 0.7526, 0.7943], ["O", 0.2693, 0.5777, 0.783], ["O", 0.0297, 0.7288, 0.3205], ["O", 0.0438, 0.1215, 0.4073], ["O", 0.5409, 0.5778, 0.5134], ["P", 0.5734, 0.1541, 0.5011], ["P", 0.013, 0.8025, 0.2715], ["P", 0.0287, 0.5311, 0.595], ["O", 0.9609, 0.8374, 0.8651], ["O", 0.4593, 0.1347, 0.5414], ["O", 0.4879, 0.521, 0.6061], ["O", 0.0311, 0.6934, 0.2396], ["O", 0.6448, 0.9642, 0.6829], ["O", 0.6393, 0.3869, 0.3895], ["O", 0.4057, 0.2783, 0.7067], ["P", 0.6322, 0.5244, 0.3803], ["O", 0.9954, 0.4795, 0.8284], ["O", 0.3403, 0.6886, 0.5276], ["O", 0.7306, 0.8172, 0.7141], ["O", 0.4283, 0.8822, 0.3834], ["O", 0.2282, 0.5056, 0.8924], ["O", 0.4347, 0.8022, 0.8244], ["O", 0.0442, 0.4725, 0.7409], ["O", 0.9941, 0.5115, 0.6464], ["O", 0.3392, 0.0083, 0.331], ["P", 0.8592, 0.876, 0.4584], ["O", 0.7961, 0.458, 0.8804], ["P", 0.8573, 0.198, 0.3185], ["O", 0.478, 0.4659, 0.3673], ["O", 0.0181, 0.055, 0.6066], ["P", 0.3993, 0.2099, 0.5681], ["O", 0.8972, 0.3693, 0.4709], ["P", 0.0232, 0.7752, 0.5715], ["O", 0.7708, 0.7535, 0.4955], ["O", 0.3238, 0.6469, 0.3486], ["P", 0.0814, 0.9343, 0.4767], ["O", 0.1412, 0.4681, 0.4894], ["O", 0.5736, 0.8099, 0.3413], ["O", 0.0826, 0.8774, 0.7832], ["P", 0.8641, 0.3162, 0.524], ["O", 0.891, 0.8097, 0.2664], ["O", 0.5017, 0.7144, 0.6833], ["O", 0.323, 0.1913, 0.7899], ["O", 0.6952, 0.8253, 0.6198], ["O", 0.1477, 0.9412, 0.265], ["P", 0.1326, 0.0375, 0.613], ["O", 0.3027, 0.4499, 0.5411], ["P", 0.677, 0.2855, 0.7343], ["P", 0.7633, 0.1033, 0.7035], ["O", 0.6802, 0.34, 0.6863], ["P", 0.6485, 0.8291, 0.6683], ["O", 0.7192, 0.5066, 0.5068], ["P", 0.9392, 0.5075, 0.8864], ["O", 0.2456, 0.1199, 0.569], ["O", 0.2175, 0.0304, 0.4617], ["P", 0.1572, 0.0863, 0.2687], ["O", 0.7014, 0.2613, 0.5275], ["O", 0.5463, 0.1321, 0.3829], ["O", 0.962, 0.6294, 0.7683], ["O", 0.1745, 0.3447, 0.7417], ["O", 0.4686, 0.7011, 0.4234], ["O", 0.8431, 0.2167, 0.2664], ["O", 0.5577, 0.0288, 0.4837], ["O", 0.9693, 0.8353, 0.438], ["O", 0.8688, 0.8874, 0.7891], ["O", 0.5561, 0.2545, 0.769], ["O", 0.0387, 0.6612, 0.891], ["O", 0.5647, 0.0128, 0.3105], ["O", 0.1397, 0.7887, 0.7065], ["O", 0.5429, 0.2407, 0.4615], ["O", 0.8813, 0.7181, 0.5812], ["O", 0.3428, 0.7913, 0.2758], ["P", 0.8681, 0.937, 0.7351], ["O", 0.313, 0.1874, 0.2677], ["O", 0.2475, 0.2987, 0.8556], ["O", 0.225, 0.1004, 0.6595], ["O", 0.4399, 0.341, 0.5413], ["P", 0.6479, 0.932, 0.3026], ["O", 0.9878, 0.9725, 0.7068], ["P", 0.3323, 0.7377, 0.7877], ["P", 0.3642, 0.7174, 0.682], ["O", 0.9754, 0.9811, 0.4949], ["O", 0.7788, 0.9062, 0.4262], ["O", 0.9105, 0.4468, 0.5578], ["O", 0.3464, 0.3782, 0.4485], ["P", 0.0882, 0.1769, 0.3587], ["P", 0.4537, 0.9981, 0.3464], ["P", 0.4505, 0.7548, 0.378], ["P", 0.1883, 0.4764, 0.7399], ["P", 0.2406, 0.1707, 0.8443], ["P", 0.4463, 0.3064, 0.7644], ["O", 0.8299, 0.0522, 0.7436], ["O", 0.4202, 0.0646, 0.6883], ["O", 0.0864, 0.6824, 0.5757], ["O", 0.0725, 0.468, 0.4012], ["P", 0.2851, 0.6515, 0.2916], ["P", 0.0001, 0.9176, 0.8208], ["O", 0.8165, 0.2443, 0.3617], ["O", 0.1221, 0.083, 0.326], ["O", 0.0739, 0.1102, 0.235], ["O", 0.6457, 0.5866, 0.4323], ["O", 0.3151, 0.5513, 0.2658], ["O", 0.0481, 0.623, 0.467], ["O", 0.6828, 0.1498, 0.739], ["P", 0.9511, 0.4894, 0.7779], ["H", 0.6133, 0.6013, 0.2755], ["H", 0.6035, 0.7118, 0.2463], ["H", 0.4162, 0.5768, 0.2619], ["H", 0.3394, 0.2349, 0.2365], ["H", 0.2412, 0.4301, 0.8827], ["H", 0.0942, 0.4612, 0.9101], ["H", 0.0012, 0.7222, 0.8869], ["H", 0.3001, 0.5615, 0.9146]]}, "definitions": "The barrier for holes is the channel's valence edge less the insulator's, and that for electrons is the insulator's conduction edge less the channel's. By our own rule, the glass's valence edge passes over one filled level for every 20 anions, which in oxides usually puts it 0.2 to 0.7 eV under the highest, and with nitrogen can put it further. Its conduction edge passes over up to as many empty levels that are spread over fewer than ten atoms.", "run_times": ["r²SCAN and HSE06 on the channel in our DFT code, 2 runs (3 to 12 atoms): 10 to 58 s each on 16 vCPUs (AMD EPYC).", "melt, quench and vibrations of the glass with PET-MAD, 6 runs (112 atoms): 2,227 to 4,585 s each on 4 vCPUs (AMD EPYC).", "r²SCAN relaxation of the glass in our DFT code, 6 runs (112 atoms): 419 to 1,302 s each on 16 vCPUs (AMD EPYC, Intel Xeon).", "levels of the glass in our DFT code, once with HSE06 and twice with dielectric-dependent PBE0, 6 runs (112 atoms): 231 to 445 s each on 16 vCPUs (AMD EPYC, Intel Xeon).", "melt and quench of the film with PET-MAD, 16 runs (145 atoms): 1,246 to 2,628 s each on 4 vCPUs (AMD EPYC, Intel Xeon).", "relaxation of the sheet on the film with PET-MAD and D3, 16 runs (181 atoms): 330 to 642 s each on 4 vCPUs (AMD EPYC, Intel Xeon).", "r²SCAN+rVV10 relaxation of the stack in our DFT code, 16 runs (181 atoms): 85 to 397 s each on 16 vCPUs (AMD EPYC, Intel Xeon)."]}